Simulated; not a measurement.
{"formula": "PdPt4B", "space_group": "C2/c", "property": "orbital make-up of the electronic states", "method": {"name": "r²SCAN, with Löwdin's projections of the states", "program": "our DFT code", "known_error": "In our tests on 61 crystals, our DFT code and VASP agreed within 0.05 eV on a centre and 1 point on a share nine times in ten, but another choice of orbitals often changes a share by 10 to 60% of itself, and typically moves a centre by 0.1 eV, or by 0.3 for an early metal's d and 0.7 for a metal's p."}, "notes": ["Our DFT code projects the states on free atoms' orbitals, made orthogonal by Löwdin's method, and our own script averages over energy, so counts and shares are approximate.", "A shell's centre is the mean energy of the middle 80% of its filled states, over all its element's atoms, and its marks are the means around their 10% and 90% points. Its count includes its share of the bonds, so a formally empty shell has one too.", "Energies are from the Fermi level, and states are counted down to −12 eV, or −17 for B 2p. A shell may have gaps between its marks, so its centre is a mean and needn't be a level. Weight in a distant band can pull a mark far out, and the centre too.", "Densities of states are of both spins, and are converged to about 5%, except beside narrow peaks and in dips. Those at the Fermi level are averaged over about 0.1 eV, so beside a steep edge they take in its tail.", "The rest of the states lies in shells that aren't named, such as most elements' outer s, or in no orbital, as between the atoms. Most metals' empty p shells aren't projected on, so their neighbours' counts and shares take in part of that weight.", "These states are calculated without spin–orbit coupling, which would split Pt 5d."], "values": {"filled_shells": {"Pd 4d": {"electrons_per_atom": 9.3, "centre_eV": -2.42, "lower_mark_eV": -4.8, "upper_mark_eV": -0.6}, "Pt 5d": {"electrons_per_atom": 8.9, "centre_eV": -3.41, "lower_mark_eV": -6.1, "upper_mark_eV": -0.8}, "B 2p": {"electrons_per_atom": 2.4, "centre_eV": -5.66, "lower_mark_eV": -7.6, "upper_mark_eV": -2.0}}, "states_at_the_fermi_level_per_eV_per_atom": 0.67, "mean_states_per_eV_per_atom_in_ranges_from_the_fermi_level": {"−1.5 to 0 eV": 1.21, "−0.3 to 0 eV": 0.82, "0 to 0.3 eV": 0.55, "0 to 1.5 eV": 0.37}, "shares_at_the_fermi_level_percent": {"Pt 5d": 66, "Pd 4d": 20, "B 2p": 3, "the rest": 11}, "states_at_the_fermi_level_per_eV_per_atom_of_its_element": {"Pd 4d": 0.79, "Pt 5d": 0.66, "B 2p": 0.12}}, "structure": {"cell": {"a": 5.984, "b": 9.179, "c": 6.302, "beta": 92.82}, "sites": [["Pd", "4e", 0, 0.1232, 0.25], ["Pt", "8f", 0.1025, 0.3662, 0.9509], ["Pt", "8f", 0.192, 0.1392, 0.6492], ["B", "4e", 0, 0.4542, 0.25]], "relaxed_in": "r²SCAN", "starting_structure": "a calculated one from the Alexandria database"}, "ground_state": {"method": "r²SCAN", "program": "our DFT code", "energy_above_hull_meV_per_atom": 22, "magnetic_order": "none"}, "notes_on_the_results": {"notes": ["Within 1.5 eV of the Fermi level the density of states, per eV and atom and averaged over about 0.1 eV, is highest (1.54) at −1.00 eV. Within 1.5 eV of the Fermi level it is lowest (0.24) at +1.45 eV."]}, "run_times": {"this_property": ["Our DFT code, r²SCAN single point with density of states (12 atoms, 294 k-points, 1,859-point k-mesh for the density of states): 66 s on 16 vCPUs (Intel Xeon)."]}}